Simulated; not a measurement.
{"formula": "Ni2Cu7Zn3", "space_group": "I4/mmm", "property": "optical response and colour of a metal", "method": {"name": "r²SCAN", "program": "dft", "known_error": "In our tests on 21 metals, its reflectance near 633 nm missed the measured one by 4 percentage points in the median, but by 19 to 28 in copper, TiN and AuAl₂, and in an earlier test by 38 in VN."}, "notes": ["The spectrum is that of independent particles, without local fields or spin–orbit coupling. The free electrons' damping isn't calculated, but taken as 0.1 eV. The transitions between bands are smeared by 0.1 eV, and their lifetimes, which would smooth peaks and dips, are left out.", "A reflectance is a flat surface's at normal incidence, and the colour is that of its mirror reflection in daylight. They and ε are means over polarisations. The film is free-standing and has that mean ε, and the sunlight is AM1.5G. The sphere is far smaller than the wavelength, and a value for a range is a mean over photon energy.", "r²SCAN puts the filled d bands of Cu too high, so any transitions from them begin too low, in a true metal by some tenths of an eV.", "The lowest plasmon is taken as the first energy at which ε₁ rises through zero with an ε₂ under 2, or under 5 if that zero is sharp. The strongest peak of energy loss can lie far higher. Over 8 eV ε₁ often grazes zero, so the plasmon can be many eV wide, and another zero could have counted. Its energy hasn't been tested against measurement."], "values": {"unscreened_plasma_energy_of_free_electrons_eV": 6.82, "least_unscreened_plasma_energy_over_polarisations_eV": 6.37, "polarisation_of_plasmon_and_onset": "none, as they are those of the mean ε", "lowest_plasmon_eV": 10.77, "interband_onset_eV": null, "reflectance_percent": {"450 nm": 60, "550 nm": 67, "633 nm": 70, "650 nm": 71}, "permittivity_at_633_nm": {"ε1": -13, "ε2": 13}, "interband_ε2": {"0.5 eV": 67, "0.75 eV": 18, "1 eV": 14, "1.25 eV": 16, "1.5 eV": 17, "2 eV": 13, "3 eV": 7.1, "5 eV": 8.3}, "plasmonic_quality_−ε1/ε2_at_633_nm": 0.94, "colour_CIELAB": {"L*": 85, "a*": 0, "b*": 6, "C*": 6}, "sunlight_absorbed_by_an_opaque_piece_percent": 25, "daylight_through_a_10_nm_film_percent": 31, "width_of_hyperbolic_range_eV": 0.0, "absorption_of_a_small_sphere_in_water_um2_per_um3": {"400 to 700 nm": 23, "700 to 1350 nm": 3.4}, "mean_interband_ε2_from_800_to_2500_nm": 20}, "structure": {"cell": {"a": 3.594, "c": 21.664}, "sites": [["Ni", "4e", 0, 0, 0.3333], ["Cu", "2a", 0, 0, 0], ["Cu", "4d", 0, 0.5, 0.25], ["Cu", "8g", 0, 0.5, 0.0843], ["Zn", "2b", 0, 0, 0.5], ["Zn", "4e", 0, 0, 0.1677]], "relaxed_in": "r²SCAN", "starting_structure": "a calculated one from the Alexandria database"}, "ground_state": {"method": "r²SCAN", "program": "dft", "energy_above_hull_meV_per_atom": 33, "magnetic_order": "none"}, "notes_on_the_results": {"notes": ["The free electrons' plasma energy is 6.82 eV (7.0 across c and 6.4 along c). With the transitions between bands, the lowest plasmon lies at 10.77 eV, where the mean ε₁ rises through zero and ε₂, with the free electrons' part, is 1.8.", "Up to 8 eV, the mean ε₂ of the transitions between bands has local peaks of 18 at 1.4 eV and 8.3 at 5.0 eV. It is already over 1 at 0.3 eV, the lowest energy that is looked at, so no onset is given. A clear window, in which it stays under 1 just above the plasmon, is looked for only where the plasmon lies under 5 eV.", "At 633 nm, depending on the polarisation, it reflects 71% across c and 69% along c, a contrast of 2 points.", "Between 0.5 and 5 eV, a small sphere of it in water absorbs with its most prominent peak at 3.36 eV, where its cross-section for each volume is 56 μm² per μm³ and ε is −2.5 + 6.2i. The sphere's plasmon needs ε₁ near −3.5 and a small ε₂."]}, "run_times": {"this_property": ["r²SCAN single point with independent-particle optics (12 atoms, 576 k-points, 164 bands, k·p interpolation between the k-points): 3.2 min on 4 vCPUs (AMD EPYC)."]}}